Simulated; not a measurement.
{"formula": "La2CuZn", "space_group": "Fm-3m", "property": "Bader charges", "method": {"name": "r²SCAN, with Bader's analysis of the density", "program": "our DFT code", "known_error": "In our tests on over 100 crystals, our DFT code's and VASP's mean charges of an element differed by 0.01 e in the median, and by about 0.3 e at most, in perchlorates, where our DFT code's match a calculation with all the electrons."}, "notes": ["A Bader charge is not an oxidation state: in a salt it's usually smaller, and in an alloy it also counts how the atoms share the space.", "Our own script averages the atoms' charges, and gives any maximum of the density on a bond between two like atoms of a non-metal or metalloid to those atoms.", "Electrons between the atoms, as in an electride, count as an atom's unless the density has a maximum there."], "structure": {"cell": {"a": 7.412}, "sites": [["La", "8c", 0.25, 0.25, 0.25], ["Cu", "4a", 0, 0, 0], ["Zn", "4b", 0.5, 0.5, 0.5]], "relaxed_in": "r²SCAN", "starting_structure": "a calculated one from the Alexandria database"}, "values": {"mean_charges_e": {"La": 1.18, "Cu": -1.2, "Zn": -1.15}, "mean_basin_volumes_Å3": {"La": 25.0, "Cu": 25.5, "Zn": 26.4}}, "ground_state": {"method": "r²SCAN", "program": "our DFT code", "energy_above_hull_meV_per_atom": 43, "magnetic_order": "none"}, "notes_on_the_results": {"notes": ["The remaining notes are on the crystal's structure and ground state.", "Another structure of this formula, one built by analogy with a form of Tb₂CuZn, in space group P4/mmm, lies 12 meV per atom below the crystal."]}, "run_times": {"this_property": ["Our DFT code, r²SCAN single point with Bader charges (4 atoms, 13×13×13 k-mesh): 16 s on 4 vCPUs (Intel Xeon)."]}}